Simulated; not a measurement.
{"formula": "CrRh2Pt8", "space_group": "C2/m", "property": "relaxed structure and formation energy", "method": {"name": "r²SCAN", "program": "dft", "known_error": "On magnetic metals in our tests, it missed measured formation enthalpies by 0.08 eV per atom and volumes by 2% on average. Its competing phases and elements may have used any of our builds. Put on one zero, their energies agreed within 0.13 meV per atom in nine of ten, but about one magnetic run in fifty ended in another state."}, "notes": ["A learned potential took the relaxation's first steps, and DFT finished it. No distortion of lower symmetry was looked for, except any that an order of spins or orbitals brings, so the crystal may be unstable against one.", "The values with spin–orbit coupling rest on a further run, with no atom moved and the spins started along c. All the others leave it out.", "The hull is built from a list of measured and predicted phases of these elements, in the same method. Most of those were relaxed by a learned potential and then loosely by DFT, which in a few left the potential's cell as it was.", "In our tests the cohesive energies of 22 transition metals missed by 0.4 eV per atom on average, and a compound carries its elements' errors in proportion.", "The states at the Fermi level are averaged over about 0.1 eV.", "A label such as Pt1 counts that element's sites, in the structure's order.", "The formation energy is relative to antiferromagnetic bcc Cr, fcc Rh and fcc Pt.", "Our list of phases has no other structure of this formula, so none was compared.", "r²SCAN puts the magnetic metals Cr, Fe and Co too low in energy beside many of their compounds, so one that has been made can seem unstable, most of all where that element is among its competing phases. In our tests, the formation energies of CoSb, Co₂P, Zr₂Co, HfCo₂, FeGe, FeSi and Cr₃Si lay about 0.1 to 0.2 eV per atom above measured ones, but those of Pt's alloys with Cr or Fe (CrPt₃, FePt, FePt₃ and Fe₃Pt) lay about as far below.", "The magnetic orders were compared without spin–orbit coupling, which is strong on Rh, and can change which is lowest.", "r²SCAN can give a metal moments that are too large, or that the real one lacks, and can choose the wrong order."], "structure": {"cell": {"a": 14.081, "b": 3.897, "c": 6.188, "beta": 105.36}, "sites": [["Cr", "2a", 0, 0, 0], ["Rh", "4i", 0.2741, 0, 0.3686], ["Pt", "4i", 0.0916, 0, 0.4476], ["Pt", "4i", 0.1815, 0, 0.9128], ["Pt", "4i", 0.3644, 0, 0.8167], ["Pt", "4i", 0.4535, 0, 0.2686]], "relaxed_in": "r²SCAN", "before_relaxation": {"source": "a calculated one from the Alexandria database", "space_group": "C2/m", "cell": {"a": 14.148, "b": 3.927, "c": 6.22, "beta": 105.46}, "sites": [["Cr", "2a", 0, 0, 0], ["Rh", "4i", 0.275, 0, 0.3695], ["Pt", "4i", 0.0912, 0, 0.4448], ["Pt", "4i", 0.1807, 0, 0.9112], ["Pt", "4i", 0.3652, 0, 0.8203], ["Pt", "4i", 0.4547, 0, 0.2681]]}}, "values": {"formation_energy_eV_per_atom": -0.136, "energy_above_hull_meV_per_atom": 8, "cohesive_energy_eV_per_atom": 5.57, "band_gap_eV": 0.0, "states_at_fermi_level_per_eV_per_atom": 1.19, "unenhanced_sommerfeld_coefficient_mJ_per_K2_per_mol_of_atoms": 2.8, "density_g_per_cm3": 18.45, "volume_Å3_per_atom": 14.88, "magnetic_order": "ferrimagnetic", "kind_of_order_is_decided_in_this_method": true, "net_moment_μB_per_formula_unit": 0.53, "formation_energy_with_spin_orbit_eV_per_atom": -0.13, "band_gap_with_spin_orbit_eV": 0.0, "states_at_fermi_level_with_spin_orbit_per_eV_per_atom": 1.24, "dimensions_of_bonding": 3, "is_polar": false, "nearest_neighbours_Å": {"Pt–Pt": 2.72, "Cr–Pt": 2.73, "Rh–Pt": 2.73}, "neighbours": {"Cr": "12 Pt (2 at 2.73 and 10 at 2.75 Å) [cuboctahedron]", "Rh": "10 Pt at 2.73 to 2.79 Å and 2 Rh at 2.74 Å [cuboctahedron]", "Pt1": "8 Pt at 2.72 to 2.82 Å, 1 Cr at 2.73 Å and 3 Rh at 2.74 Å [cuboctahedron]", "Pt2": "8 Pt (6 at 2.75, 1 at 2.79 and 1 at 2.82 Å), 1 Cr at 2.75 Å and 3 Rh (1 at 2.78 and 2 at 2.79 Å) [cuboctahedron]", "Pt3": "7 Pt (2 at 2.72, 4 at 2.75 and 1 at 2.79 Å), 3 Rh (1 at 2.73 and 2 at 2.78 Å) and 2 Cr at 2.75 Å [cuboctahedron]", "Pt4": "9 Pt at 2.75 to 2.82 Å, 2 Cr at 2.75 Å and 1 Rh at 2.75 Å [cuboctahedron]"}, "shortest_distances_of_other_pairs_Å": {"Cr–Cr": 3.9, "Cr–Rh": 3.93}, "lowest_mixture_of_other_formulas": [{"formula": "CrPt5", "space_group": "Cmmm", "share_of_atoms": 0.364, "formation_energy_eV_per_atom": -0.239, "structure_is_from": "Alexandria"}, {"formula": "RhPt", "space_group": "I4_1/amd", "share_of_atoms": 0.364, "formation_energy_eV_per_atom": -0.029, "structure_is_from": "Alexandria"}, {"formula": "CrPt8", "space_group": "I4/mmm", "share_of_atoms": 0.273, "formation_energy_eV_per_atom": -0.17, "structure_is_by_analogy": true}], "energy_above_that_mixture_meV_per_atom": 8}, "run_times": {"relaxation_and_ground_state": ["The learned potential PET-OMat, first guess at the structure, which DFT may not use (11 atoms): 8 s on 4 vCPUs (Intel Xeon).", "r²SCAN single point (11 atoms, 72 k-points, spin-polarised): 3.6 min on 4 vCPUs (AMD EPYC).", "r²SCAN single point (11 atoms, 336 k-points, spin-polarised, light settings): 4.5 min on 16 vCPUs (AMD EPYC).", "r²SCAN relaxation, 3 runs (spin-polarised): from 24 s (11 atoms, 240 k-points, 5 steps) to 69 s (22 atoms, 300 k-points, 4 steps) on 16 vCPUs (AMD EPYC), summing to 2.1 min.", "r²SCAN single point, 12 runs (spin-polarised): from 15 s (11 atoms, 360 k-points, light settings) to 70 s (44 atoms, 90 k-points, light settings) on 16 vCPUs (AMD EPYC), summing to 6.6 min.", "r²SCAN single point with band energies (11 atoms, 600 k-points, bands at 372 k-points, spin-polarised): 53 s on 16 vCPUs (AMD EPYC).", "r²SCAN single point with density of states (11 atoms, 135 k-points, 1,080-point k-mesh for the density of states, spin-polarised): 18 s on 16 vCPUs (AMD EPYC).", "r²SCAN+SOC single point with density of states (11 atoms, 135 k-points, 1,080-point k-mesh for the density of states): 96 s on 16 vCPUs (AMD EPYC).", "Together these used 4.5 vCPU-hours."]}}